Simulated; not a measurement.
{"formula": "Cu2MgSiSe4", "space_group": "Pmn2_1", "property": "lattice thermal conductivity", "of": {"temperature_K": 600}, "method": {"name": "the phonons' Boltzmann equation with three-phonon, four-phonon and isotope scattering, and wave-like tunnelling between branches, on forces from r²SCAN", "program": "The DFT code, phono3py 4.13 and FourPhonon 1.3, with our own scripts for the force constants", "known_error": "In our tests near 300 K, some in PBEsol, crystals that were too anharmonic for this method or had imaginary modes came out at 0.3 to 4 times the measured value."}, "notes": ["Wavevectors q are in the reciprocal axes of the conventional cell.", "The remaining notes are on the crystal's structure and ground state.", "r²SCAN puts Cu's and Ag's filled d levels too high, so such a compound's gap is typically 0.6 to 1.1 eV too narrow, and can close."], "caution": "Some of these results are doubtful; see the notes after them.", "values": {"conductivity_W_per_m_K": null}, "structure": {"cell": {"a": 7.955, "b": 6.782, "c": 6.514}, "sites": [["Cu", "4b", 0.2474, 0.177, 0], ["Mg", "2a", 0, 0.3461, 0.4889], ["Si", "2a", 0, 0.6764, 0.9913], ["Se", "2a", 0, 0.3533, 0.8868], ["Se", "2a", 0, 0.6967, 0.344], ["Se", "4b", 0.2315, 0.8409, 0.8678]], "relaxed_in": "r²SCAN", "starting_structure": "a measured one from the Crystallography Open Database"}, "ground_state": {"method": "r²SCAN", "program": "dft", "energy_above_hull_meV_per_atom": 14, "magnetic_order": "none"}, "notes_on_the_results": {"notes": ["The conductivity isn't settled, since in displacements as large as thermal motion's at 600 K the cubic forces are 30.5% of the harmonic ones, and we trust force constants of the lattice at rest only up to 30%. Its phonons' widths are on average 5.8% of their frequencies. The fitted force constants give no imaginary phonon.", "The solution itself came to 1.63 W/(m K), as a mean over directions. That and the figures below may be far off, and count as no values. In our tests, crystals that were too anharmonic mostly came out at 0.4 to 0.9 times their measured conductivities, but CuI at 4 times. The force constants were fitted to the forces in 86 randomly displaced supercells, with Born charges found by perturbation theory with r²SCAN.", "By direction, the solution came to 1.76 W/(m K) along a, 1.43 along b and 1.71 along c.", "The heat capacity is 1.85 MJ/(m³ K). In displacements as large as classical thermal motion's, the cubic forces are 30% of the harmonic ones. The strongest bonds set that figure, which says little of a loosely held atom. Over all the modes, most of which carry little heat, the phonons' widths are on average 5.8% of their frequencies, and would be 3.4% without four-phonon scattering. Four-phonon collisions make 24% of the scattering of those that carry the heat.", "Half of the heat is carried by phonons below 30 cm⁻¹, and nine tenths below 68, in a spectrum that reaches 435 and whose widest gap runs from 295 to 389. Half is carried by free paths of over 55 nm, in modes that hold 0.35% of the heat capacity. Half is carried by phonons that are faster than 2.1 km/s, and half by those that live longer than 19 ps. These medians follow whichever modes still carry the heat, so more scattering can raise them.", "By frequency, in steps of 20 cm⁻¹ from zero, the shares of the heat are 24, 48, 16, 3, 2 and 2%, with 5% above 120. By branch, counted from the lowest at each wavevector, the first 6 carry 32, 34, 20, 2, 1 and 1%, and the other 42 together 11%.", "These are the 8 modes with the largest shares of the heat on this mesh of 441 wavevectors, each with its number of equivalent wavevectors, its frequency, speed and lifetime, and their joint share: branch 2 at q = (1/7, 0, 0), ×2, 14 cm⁻¹, 2.2 km/s, 130 ps, 4.1%; branch 3 at q = (1/7, 0, 0), ×2, 27 cm⁻¹, 4.3 km/s, 28 ps, 3.4%; branch 3 at q = (0, 0, 1/9), ×2, 29 cm⁻¹, 4.9 km/s, 24 ps, 3.4%; branch 2 at q = (1/7, 0, 1/9), ×4, 22 cm⁻¹, 2.5 km/s, 47 ps, 3.2%; branch 1 at q = (0, 0, 1/9), ×2, 12 cm⁻¹, 2.0 km/s, 130 ps, 3.1%; branch 3 at q = (0, 1/7, 0), ×2, 32 cm⁻¹, 4.3 km/s, 19 ps, 2.8%; branch 1 at q = (0, 1/7, 0), ×2, 15 cm⁻¹, 2.1 km/s, 77 ps, 2.8%; branch 1 at q = (1/7, 1/7, 1/9), ×8, 23 cm⁻¹, 2.1 km/s, 30 ps, 2.7%. The modes nearest Γ also stand for the longer waves that the mesh misses, so their shares, and those of the lowest frequencies, depend on the mesh. The four-phonon rates are sampled at random, so the lifetime and share of a mode that is scattered mostly that way can be far off.", "It would be 30% higher without four-phonon scattering, 1% higher with one isotope of each element, and the same by relaxation times, which treat every collision as resisting the flow. Tunnelling between modes gives 11% of it, or 0.18 W/(m K), which is left out of the shares of the heat above. Tunnelling isn't calculated again for any figure in grains, with one isotope or without four-phonon scattering. Our own correction for the longest sound waves, which phono3py's mesh samples poorly, gives 18% of the conductivity. In grains of 100 nm, whose walls scatter every phonon, it is 1.07 W/(m K), or 66% as much.", "At 600 K its phonons are strongly damped. Heat then also shifts their frequencies, which is left out, and can change the value by a third or more.", "A separate calculation of its harmonic spectrum, by frozen waves, found no imaginary mode at its own wavevectors."]}, "run_times": {"this_property": ["Drawing of randomly displaced supercells: 2 s on 4 vCPUs (Intel Xeon).", "r²SCAN single point, 90 runs: from 10 s (64 atoms, 4 k-points) to 74 s (80 atoms, 12 k-points) on 16 vCPUs, summing to 42 min.", "r²SCAN DFPT permittivity and Born charges with their ground state (16 atoms, 72 k-points, further k-points of its own for the field's response): 7 s on one H100 GPU.", "phono3py and FourPhonon, phonon Boltzmann transport with three-phonon scattering and randomly sampled four-phonon processes, after a fit of force constants to given forces (16 atoms, 441 three-phonon q-points): 2.2 min on 16 vCPUs (AMD EPYC).", "Together these used 12 vCPU-hours and 7 s of an H100."]}}